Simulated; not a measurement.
{"formula": "Pr2Cu2O5", "space_group": "Pbam", "property": "electric field gradients and quadrupole couplings", "method": {"name": "r²SCAN+U (U = 3 eV on Cu)", "program": "our DFT code", "known_error": "In our tests on 74 crystals, none a known magnet or with a U, 83 quadrupole couplings lay typically 10% from the measured ones, but small ones can be far off, and in four salts with nearly degenerate d orbitals Fe's Mössbauer splittings were mostly 1.6 to 3 times too large."}, "notes": ["The gradients are for atoms at rest. Vzz is the tensor's principal value of largest size. A coupling is the size of eQVzz/h, for the isotope's tabulated quadrupole moment Q (Stone, IAEA, INDC(NDS)-0833, 2021). A site's number counts its element's sites in the structure's order.", "The gradients are those of the magnetic state, whose order, uneven filling of the orbitals or slight distortion can give a site a gradient or an asymmetry that the structure's symmetry forbids. Where it makes a site's atoms differ, the largest is given. An NQR line leaves out the hyperfine field of that order, which would split it.", "Any hyperfine field from the 4f moments of Pr is left out.", "The remaining notes are on the crystal's structure and ground state.", "Pr is calculated as trivalent, with its 4f electrons held in the core, so their moment and levels are left out. Its PAW file is pslibrary's, regenerated with an added f projector that was set by agreement with VASP.", "Pr's filled 4f level can really lie above the anions' bands, and narrow the gap greatly.", "In our tests on ten oxides and oxychlorides of divalent Cu, the gap in r²SCAN with a U missed measured ones by 0.4 eV on average, and was from 1.0 too narrow to 0.4 too wide.", "r²SCAN+U can choose the wrong magnetic order, or give one to a crystal that really has none."], "caution": "The crystal's structure or ground state is in some doubt; see the notes after the results.", "values": {"sites": {"Pr": {"Vzz_1e21_V_per_m2": null}, "Cu": {"Vzz_1e21_V_per_m2": -8.07, "asymmetry": 0.09, "Vzz_axis": "at 86° to its shortest bond (to O)", "isotope": "63Cu", "quadrupole_coupling_size_MHz": 42.9, "highest_NQR_line_MHz": 21.5}, "O1": {"Vzz_1e21_V_per_m2": 7.64, "asymmetry": 0.3, "isotope": "17O", "quadrupole_coupling_size_MHz": 4.73, "highest_NQR_line_MHz": 1.39}, "O2": {"Vzz_1e21_V_per_m2": 7.49, "asymmetry": 0.46, "isotope": "17O", "quadrupole_coupling_size_MHz": 4.63, "highest_NQR_line_MHz": 1.34}, "O3": {"Vzz_1e21_V_per_m2": 4.21, "asymmetry": 0.26, "isotope": "17O", "quadrupole_coupling_size_MHz": 2.61, "highest_NQR_line_MHz": 0.772}}}, "structure": {"cell": {"a": 5.705, "b": 10.17, "c": 3.8}, "sites": [["Pr", "4g", 0.1527, 0.1487, 0], ["Cu", "4h", 0.1932, 0.4038, 0.5], ["O", "2b", 0, 0, 0.5], ["O", "4g", 0.2237, 0.4, 0], ["O", "4h", 0.0831, 0.706, 0.5]], "relaxed_in": "r²SCAN+U (U = 3 eV on Cu)", "starting_structure": "a calculated one from the Materials Project"}, "ground_state": {"method": "r²SCAN+U", "program": "our DFT code", "energy_above_hull_meV_per_atom": 17, "magnetic_order_without_4f_moments": "antiferromagnetic"}, "notes_on_the_results": {"notes": ["In 10²¹ V/m², Vzz comes out as +12.9 (asymmetry 0.11) at Pr. That isn't given as a value, since the 4f electrons are frozen as a round shell, which leaves out their own gradient.", "Among the atoms of Cu, Vzz lies along 2 different directions.", "By Löwdin's projections, Cu's d orbitals hold 9.33 electrons, and dxy + dx²−y² − (dxz + dyz)/2 − dz² is −0.54, with z along the axis of Vzz. These counts move charge from anions to cations, so they compare only between sites with like neighbours, and to about 0.03 electron. A positive imbalance makes Vzz more positive, but uneven p orbitals, which aren't counted, often outweigh it.", "The remaining notes are on the crystal's structure and ground state.", "The electrons with a U may settle in several states, and this is the lowest that a search found in this cell."]}, "run_times": {"this_property": ["Our DFT code, r²SCAN+U single point with electric field gradients (36 atoms, 90 k-points, spin-polarised): 29 s on 16 vCPUs (AMD EPYC).", "Our DFT code, r²SCAN+U single point (36 atoms, 90 k-points, spin-polarised): 44 s on 16 vCPUs (AMD EPYC).", "Together these used 19 vCPU-minutes."]}}